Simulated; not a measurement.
{"formula": "Li2S", "space_group": "Pnma", "property": "elastic stiffness", "method": {"name": "r²SCAN, from the stresses under strains of about 1% with the atoms relaxed, at 0 K", "program": "dft", "known_error": "In our tests of r²SCAN on semiconductors and insulators without moments, the bulk modulus was typically 6% from the measured one (167 crystals), and the shear modulus 4%, mostly too high (57)."}, "notes": ["The constants are the independent ones, in Voigt's notation, with x along a and y in the plane of a and b.", "The first three moduli are a polycrystal's, as Hill's means of Reuss's and Voigt's bounds, and they give the sound speeds and the Debye temperature. The hydrostatic bulk modulus is a single crystal's, in the limit of zero pressure. The minimum conductivity is Cahill's estimate of what vibrations alone would carry in the same solid fully disordered, at high temperature, and isn't the crystal's.", "An elastically stable crystal can still have unstable vibrations.", "The remaining notes are on the crystal's structure and ground state.", "A real form can lie above another if it is made at high pressure or temperature. DFT can also misrank two forms, as r²SCAN puts rutile above anatase, and hcp Co above bcc.", "The gap in r²SCAN is typically 20 to 30% too narrow, by our tests."], "caution": "Some of these results are doubtful; see the notes after them.", "structure": {"cell": {"a": 6.292, "b": 3.802, "c": 7.223}, "sites": [["Li", "4c", 0.0205, 0.25, 0.1647], ["Li", "4c", 0.1409, 0.25, 0.5724], ["S", "4c", 0.255, 0.25, 0.8907]], "relaxed_in": "r²SCAN", "starting_structure": "a calculated one from the Materials Project"}, "values": {"bulk_modulus_GPa": 41.6, "shear_modulus_GPa": 22.6, "young_modulus_GPa": 57.3, "poisson_ratio": 0.27, "elastically_stable": true, "elastic_constants_GPa": {"C11": 94.3, "C12": 13.2, "C13": 19.3, "C22": 89.6, "C23": 19.3, "C33": 86.7, "C44": 6.5, "C55": 31.8, "C66": 25.1}, "density_g_per_cm3": 1.77, "hydrostatic_bulk_modulus_GPa": 41.6, "bulk_modulus_bounds_GPa": [41.6, 41.6], "shear_modulus_bounds_GPa": [17.9, 27.3], "universal_anisotropy_index": 2.6, "bulk_over_shear_modulus": 1.84, "young_moduli_along_x_y_z_GPa": [89.1, 84.4, 79.6], "linear_compressibilities_along_x_y_z_per_TPa": [7.82, 8.3, 7.95], "longitudinal_sound_speed_km_per_s": 6.37, "transverse_sound_speed_km_per_s": 3.57, "mean_sound_speed_km_per_s": 3.98, "debye_temperature_K": 487, "minimum_lattice_thermal_conductivity_W_per_m_K": 1.3}, "measured": ["Measured: bulk modulus 137 GPa (anti-PbCl2 type).", "Measured on Li2S (cubic, Fm-3m): density 1.64 g/cm³ (298 K).", "Measured on Li2S (Fm-3m): density 1.7 g/cm³.", "Measured on Li2S (Fm-3m): density 1.64 g/cm³."], "ground_state": {"method": "r²SCAN", "program": "dft", "energy_above_hull_meV_per_atom": 60, "magnetic_order": "none"}, "notes_on_the_results": {"notes": ["The crystal is so anisotropic that its polycrystal's shear modulus, and what follows from that, is only a rough guide.", "The remaining notes are on the crystal's structure and ground state.", "The crystal lies 60 meV per atom above another structure of this formula, a measured one (COD 1539542) in space group Fm-3m."]}, "run_times": {"this_property": ["r²SCAN relaxation in a fixed cell for the elastic constants, 6 runs (12 atoms, 108 k-points): from 6 s (4 steps) to 11 s (3 steps) on 16 vCPUs (AMD EPYC), summing to 47 s.", "r²SCAN relaxation in a fixed cell for the elastic constants (12 atoms, 108 k-points, 3 steps): 10 s on 4 vCPUs (AMD EPYC).", "Together these used 13 vCPU-minutes."]}}